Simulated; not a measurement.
{"formula": "NbPd2Ge3", "space_group": "Pmc2_1", "property": "optical response and colour of a metal", "method": {"name": "r²SCAN", "program": "dft", "known_error": "In our tests on 21 metals, its reflectance near 633 nm missed the measured one by 4 percentage points in the median, but by 19 to 28 in copper, TiN and AuAl₂, and in an earlier test by 38 in VN."}, "notes": ["The spectrum is that of independent particles, without local fields or spin–orbit coupling. The free electrons' damping isn't calculated, but taken as 0.1 eV. The transitions between bands are smeared by 0.1 eV, and their lifetimes, which would smooth peaks and dips, are left out.", "A reflectance is a flat surface's at normal incidence, and the colour is that of its mirror reflection in daylight. They and ε are means over polarisations. The film is free-standing and has that mean ε, and the sunlight is AM1.5G. The sphere is far smaller than the wavelength, and a value for a range is a mean over photon energy.", "The lowest plasmon is taken as the first energy at which ε₁ rises through zero with an ε₂ under 2, or under 5 if that zero is sharp. The strongest peak of energy loss can lie far higher. Over 8 eV ε₁ often grazes zero, so the plasmon can be many eV wide, and another zero could have counted. Its energy hasn't been tested against measurement."], "structure": {"cell": {"a": 3.64, "b": 9.511, "c": 5.687}, "sites": [["Nb", "2a", 0, 0.1059, 0], ["Pd", "2a", 0, 0.2145, 0.4967], ["Pd", "2b", 0.5, 0.4619, 0.5154], ["Ge", "2a", 0, 0.3828, 0.8346], ["Ge", "2b", 0.5, 0.062, 0.677], ["Ge", "2b", 0.5, 0.2815, 0.1945]], "relaxed_in": "r²SCAN", "starting_structure": "a calculated one from the Alexandria database"}, "values": {"unscreened_plasma_energy_of_free_electrons_eV": 3.64, "least_unscreened_plasma_energy_over_polarisations_eV": 2.29, "polarisation_of_plasmon_and_onset": "along a", "lowest_plasmon_eV": 18.47, "interband_onset_eV": null, "reflectance_percent": {"450 nm": 49, "550 nm": 50, "633 nm": 52, "650 nm": 52}, "permittivity_at_633_nm": {"ε1": 3.5, "ε2": 21}, "interband_ε2": {"0.5 eV": 33, "0.75 eV": 40, "1 eV": 33, "1.25 eV": 29, "1.5 eV": 24, "2 eV": 20, "3 eV": 16, "5 eV": 12}, "colour_CIELAB": {"L*": 76, "a*": 0, "b*": 2, "C*": 2}, "sunlight_absorbed_by_an_opaque_piece_percent": 45, "daylight_through_a_10_nm_film_percent": 23, "width_of_hyperbolic_range_eV": 0.0, "absorption_of_a_small_sphere_in_water_um2_per_um3": {"400 to 700 nm": 12, "700 to 1350 nm": 5.0}, "mean_interband_ε2_from_800_to_2500_nm": 32}, "ground_state": {"method": "r²SCAN", "program": "dft", "energy_above_hull_meV_per_atom": 26, "magnetic_order": "none"}, "notes_on_the_results": {"notes": ["The free electrons' plasma energy is 3.64 eV (4.8 along a, 2.3 along b and 3.4 along c). The plasmon is given for light polarised along a, where the crystal conducts best. That polarisation's ε₁ first rises through zero at 1.67 eV, but with an ε₂ of 17 that is too damped to count as a plasmon. The lowest zero that is sharp, or has little loss, is the plasmon at 18.47 eV.", "For light polarised along a, the ε₂ of the transitions between bands is already over 1 at 0.3 eV, the lowest energy that is looked at, so no onset is given. A clear window, in which it stays under 1 just above the plasmon, is looked for only where the plasmon lies under 5 eV.", "At 633 nm, depending on the polarisation, it reflects 48% along a, 58% along b and 49% along c, a contrast of 10 points.", "The absorption of a small sphere of it in water has no strong, clear peak between 0.5 and 5 eV, but rises to 42 μm² per μm³ by 5 eV. The sphere's plasmon needs ε₁ near −3.5 and a small ε₂.", "From 0.33 eV to 1.67 eV, ε₁ is negative for one polarisation and positive for another, and that is the widest of several such stretches. But to count as hyperbolic it has to be larger in size than ε₂ in both, and no such range is 0.05 eV wide. Within that stretch it comes nearest at 0.54 eV, where ε is −47 + 50i along a, 31 + 33i along b and −13 + 40i along c."]}, "run_times": {"this_property": ["r²SCAN single point with independent-particle optics (12 atoms, 288 k-points, 72-point k-mesh for the optics, 182 bands, k·p interpolation between the k-points): 3.9 min on 4 vCPUs (Intel Xeon)."]}}